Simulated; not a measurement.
{"formula": "TlSn2SbO8", "space_group": "Cmmm", "property": "effective masses", "method": {"name": "r²SCAN without spin–orbit coupling or phonons, as the bare bands' conductivity masses, averaged over each edge's carriers at 300 K", "program": "The DFT code and BoltzTraP2 26.3.1"}, "notes": ["A carrier's mass is the harmonic mean over directions.", "The distance to the next band is the least at one k-point, among the states within 0.1 eV of the edge.", "Spin–orbit coupling on its heavy atoms can change the masses markedly.", "Coordinates of k are in the reciprocal axes of the conventional cell.", "The remaining notes are on the crystal's structure and ground state.", "The gap of an oxide of Zn, Cd, In or tetravalent Sn in r²SCAN is often half the real one."], "caution": "Some of these results are doubtful; see the notes after them.", "structure": {"cell": {"a": 6.75, "b": 6.786, "c": 6.541}, "sites": [["Tl", "2a", 0, 0, 0], ["Sn", "4l", 0, 0.5, 0.253], ["Sb", "2d", 0, 0, 0.5], ["O", "4i", 0, 0.3179, 0], ["O", "4j", 0, 0.2997, 0.5], ["O", "8o", 0.197, 0, 0.2774]], "relaxed_in": "r²SCAN", "starting_structure": "a calculated one from the Alexandria database"}, "values": {"electron_mass_mₑ": 0.18, "electron_masses_by_direction_mₑ": {"along c": 0.17, "along b": 0.19, "along a": 0.2}, "electron_density_of_states_mass_mₑ": 0.18, "effective_density_of_conduction_states_at_300_K_per_cm3": 1.9e+18, "conduction_bottom_at": "Γ", "distance_to_the_next_conduction_band_eV": 4.0, "hole_mass_mₑ": 1.3, "hole_masses_by_direction_mₑ": {"along b": 0.54, "along c": 2.9, "along a": 10}, "hole_density_of_states_mass_mₑ": 3.9, "effective_density_of_valence_states_at_300_K_per_cm3": 1.9e+20, "valence_top_at": "near k = (0, 0.48, 0.5)", "distance_to_the_next_valence_band_eV": 0.23}, "ground_state": {"method": "r²SCAN", "program": "dft", "energy_above_hull_meV_per_atom": 27, "magnetic_order": "none"}, "notes_on_the_results": {"notes": ["The gap of these bands, 0.88 eV, is well under HSE06's with spin–orbit coupling, 1.71, so a light band's mass is probably too light."], "on_the_method": {"known_error": "These bands' gap is far from HSE06's, which our tests don't cover, and a light band's mass can then be off by a factor of two or more."}}, "run_times": {"this_property": ["r²SCAN single point with band energies, 3 runs (12 atoms, 150 k-points): from 8 s (bands at 75 k-points) to 23 s (bands at 91 k-points) on 4 vCPUs, summing to 45 s.", "r²SCAN single point with band energies, 4 runs (12 atoms, 150 k-points): from 7 s (bands at 257 k-points) to 14 s (bands at 320 k-points) on 16 vCPUs (Intel Xeon), summing to 41 s.", "BoltzTraP2, band interpolation and Boltzmann transport (12 atoms, 3 bands, 679 irreducible k-points): 24 s on 4 vCPUs (AMD EPYC).", "Together these used 16 vCPU-minutes."]}}